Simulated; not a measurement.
{"formula": "Mo4Rh2Ir3", "space_group": "C2/m", "property": "Bader charges", "method": {"name": "r²SCAN, with Bader's analysis of the density", "program": "our DFT code", "known_error": "In our tests on over 100 crystals, our DFT code's and VASP's mean charges of an element differed by 0.01 e in the median, and by about 0.3 e at most, in perchlorates, where our DFT code's match a calculation with all the electrons."}, "notes": ["Sites are numbered by element in the order of the structure's list, and are given only where an element's atoms differ by 0.05 e or more.", "A Bader charge is not an oxidation state: in a salt it's usually smaller, and in an alloy it also counts how the atoms share the space.", "Our own script averages the atoms' charges, and gives any maximum of the density on a bond between two like atoms of a non-metal or metalloid to those atoms.", "Electrons between the atoms, as in an electride, count as an atom's unless the density has a maximum there.", "The values leave out spin–orbit coupling."], "values": {"mean_charges_e": {"Mo": 0.83, "Rh": -0.47, "Ir": -0.8}, "charges_of_unlike_sites_e": {"Mo1": 0.9, "Mo2": 0.77, "Ir1": -0.95, "Ir2": -0.73}, "mean_basin_volumes_Å3": {"Mo": 12.9, "Rh": 14.7, "Ir": 16.9}}, "structure": {"cell": {"a": 8.727, "b": 3.88, "c": 8.204, "beta": 108.69}, "sites": [["Mo", "4i", 0.0098, 0, 0.336], ["Mo", "4i", 0.3308, 0, 0.107], ["Rh", "4i", 0.3347, 0, 0.78], ["Ir", "2a", 0, 0, 0], ["Ir", "4i", 0.3341, 0, 0.4416]], "relaxed_in": "r²SCAN", "starting_structure": "a calculated one from the Alexandria database"}, "ground_state": {"method": "r²SCAN", "program": "our DFT code", "energy_above_hull_meV_per_atom": 85, "magnetic_order": "none"}, "run_times": {"this_property": ["Our DFT code, r²SCAN single point with Bader charges (9 atoms, 675 k-points): 16 s on 16 vCPUs (AMD EPYC)."]}}